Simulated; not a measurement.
{"formula": "Bi4Se3S3", "space_group": "Pmc2_1", "property": "point defect", "of": {"defect": "interstitial S"}, "method": {"name": "HSE06 supercell at one k-point, with the atoms held where r²SCAN+rVV10 left them after a search in PBEsol, and corrected for its size", "program": "VASP 6.6.1, with our DFT code for the band gap and the permittivities, and pydefect 0.10.1 for the correction", "known_error": "This sort of defect wasn't checked systematically, but donors' levels deeper than 0.1 eV were 0.3 eV from measured ones on average, and anion vacancies' 0.5 eV."}, "notes": ["Charges from +4 to −2 were calculated, in a supercell of 60 atoms whose images lie 11.3 Å apart. There, at one mean-value k-point, away from Γ, VASP relaxed 23 defect structures with PBEsol, and then, with r²SCAN+rVV10, the best at each charge that the defect held. A relaxation stops, often at its first step in the second functional, once it is predicted to gain under 4 meV more in the first or 8 meV in the second, and that gain is counted. One that runs out of steps may have up to 50 meV left. The size correction (after Kumagai and Oba) uses a static permittivity of 20 to 107 by axis.", "Only its likeliest places were calculated, so a lower one may have been missed. Only the nearest neighbours are listed, so longer bonds may be left out.", "The remaining notes are on the crystal's structure and ground state.", "Without spin–orbit coupling, the gap in r²SCAN+rVV10 of a compound of Pb, Bi or Po can be far wider than the real one, as it is in PbTe and Bi₂Te₃.", "With spin–orbit coupling a gap in r²SCAN+rVV10 is usually too narrow, so it needn't be nearer the real one than the gap without."], "caution": "Some of these results are doubtful; see the notes after them.", "values": {"host_band_gap_eV": 1.68, "stable_charges": [4, 2, 0, -2], "further_charges_may_be_stable": true, "transition_levels": [{"charges": "+4/+2", "above_valence_band_eV": 0.4, "below_conduction_band_eV": 1.28}, {"charges": "+2/0", "above_valence_band_eV": 0.65, "below_conduction_band_eV": 1.03}, {"charges": "0/-2", "above_valence_band_eV": 1.47, "below_conduction_band_eV": 0.21}]}, "structure": {"cell": {"a": 4.062, "b": 11.312, "c": 11.572}, "sites": [["Bi", "2a", 0, 0.0877, 0], ["Bi", "2a", 0, 0.2911, 0.3265], ["Bi", "2b", 0.5, 0.2114, 0.6505], ["Bi", "2b", 0.5, 0.4215, 0.9702], ["Se", "2a", 0, 0.0469, 0.7099], ["Se", "2a", 0, 0.3846, 0.5433], ["Se", "2b", 0.5, 0.1177, 0.4337], ["S", "2a", 0, 0.3075, 0.8651], ["S", "2b", 0.5, 0.1991, 0.1063], ["S", "2b", 0.5, 0.4456, 0.2738]], "relaxed_in": "r²SCAN+rVV10", "starting_structure": "a calculated one from the Materials Project"}, "ground_state": {"method": "r²SCAN+rVV10", "program": "our DFT code", "energy_above_hull_meV_per_atom": 11, "magnetic_order": "none"}, "notes_on_the_results": {"notes": ["VASP then ran HSE06 on seven of the defect's structures and on the perfect cell, with the atoms held. Those are the states that were stable in r²SCAN or might become so, and the hybrid hasn't tested any other charge. The valence-band top is the perfect cell's highest level, moved by r²SCAN's step from its k-point to the true top, and the gap of 1.7 eV is HSE06's by our DFT code. These values leave out spin–orbit coupling, which narrows the ground state's gap by 0.51 eV.", "As the Fermi level rises through the gap, the defect's charge goes from +4 to +2, then 0, then −2. (+4/+2) lies 0.40 eV above the valence-band top and 1.28 eV below the conduction-band bottom. It takes more than one electron at once (negative U), and there the charge +3 lies 0.20 eV higher. (+2/0) lies 0.65 eV above the valence-band top and 1.03 eV below the conduction-band bottom. It takes more than one electron at once (negative U), and there the charge +1 lies 0.11 eV higher. (0/−2) lies 1.47 eV above the valence-band top and 0.21 eV below the conduction-band bottom. It takes more than one electron at once (negative U), and there the charge −1 lies 0.57 eV higher.", "Counting from the valence-band top, the study from r²SCAN+rVV10's energies, in the same gap, has (+4/+2) at 0.33 eV; (+2/0) at 0.64 eV; (0/−2) at 1.35 eV. Not all of that study's levels are settled.", "At a charge of −2, it has 3 Bi at 2.66 Å, 1 Se at 2.81 Å and 2 S at 2.94 Å. At a charge of 0, it has 1 S at 2.04 Å, and one S atom has moved 1.1 Å away from it. At a charge of +2, it has 1 S at 2.03 Å and 1 Se at 2.32 Å. At a charge of +4, it has 1 S at 2.05 Å and 1 Se at 2.29 Å, and one S atom has moved 1.4 Å off its site.", "At a charge of +3, HSE06 leaves a force of 0.7 eV/Å, net of any in the perfect cell, on an atom of a localised state that misses being stable by 0.20 eV, so that state might gain up to some tenths of an eV by relaxing.", "That near the conduction-band bottom, and at so high a charge, (0/−2) may not lie in the gap at all, given the error of the correction for the cell's size. The search stops at a charge of +4, though the defect has more electrons to lose. So a level may be missing where the Fermi level is low."]}, "run_times": {"this_property": ["Our DFT code, r²SCAN single point, 2 runs (20 atoms): 25 s (20 k-points) and 49 s (84 k-points) on 4 vCPUs (AMD EPYC).", "Our DFT code, r²SCAN single point with band energies, 2 runs (20 atoms, 20 k-points): 19 s (bands at 18 k-points) and 28 s (bands at 59 k-points) on 16 vCPUs (AMD EPYC).", "Our DFT code, r²SCAN single point with band energies, 2 runs (20 atoms): 31 s (20 k-points, bands at 7 k-points) and 41 s (63 k-points, bands at 4 k-points) on 4 vCPUs (AMD EPYC).", "Our DFT code, HSE06 single point with band energies (20 atoms, 32 k-points, bands at 3 k-points): 3.5 min on 32 vCPUs (AMD EPYC).", "Our DFT code, r²SCAN DFPT Γ-point phonons, permittivity and Born charges with their ground state (20 atoms, 40 k-points, further k-points of its own for the field's response): 5.7 min on 16 vCPUs (AMD EPYC).", "pydefect, finite-size charge corrections, 30 runs: 2 to 5 s each on 4 vCPUs, summing to 90 s.", "Its runs, timed or not, include those on the perfect crystal, and the semilocal search for the defect's structures."]}}